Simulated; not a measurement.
{"formula": "Li2SO4", "space_group": "P2_1/c", "property": "elastic stiffness", "method": {"name": "r²SCAN, from the stresses under strains of about 1% with the atoms relaxed, at 0 K", "program": "dft", "known_error": "In our tests of r²SCAN on semiconductors and insulators without moments, the bulk modulus was typically 6% from the measured one (167 crystals), and the shear modulus 4%, mostly too high (57)."}, "notes": ["The constants are the independent ones, in Voigt's notation, with x along a and y in the plane of a and b.", "The first three moduli are a polycrystal's, as Hill's means of Reuss's and Voigt's bounds, and they give the sound speeds and the Debye temperature. The hydrostatic bulk modulus is a single crystal's, in the limit of zero pressure. The minimum conductivity is Cahill's estimate of what vibrations alone would carry in the same solid fully disordered, at high temperature, and isn't the crystal's.", "An elastically stable crystal can still have unstable vibrations.", "The remaining notes are on the crystal's structure and ground state.", "The gap in r²SCAN is typically 20 to 30% too narrow, by our tests."], "caution": "The crystal's structure or ground state is in some doubt; see the notes after the results.", "structure": {"cell": {"a": 8.441, "b": 4.949, "c": 8.208, "beta": 107.82}, "sites": [["Li", "4e", 0.1199, 0.0708, 0.2998], ["Li", "4e", 0.3713, 0.0762, 0.0621], ["S", "4e", 0.248, 0.5649, 0.1866], ["O", "4e", 0.1003, 0.0521, 0.7224], ["O", "4e", 0.2247, 0.6409, 0.6577], ["O", "4e", 0.2718, 0.0646, 0.5335], ["O", "4e", 0.3948, 0.5089, 0.3361]], "relaxed_in": "r²SCAN", "starting_structure": "a measured one from the Crystallography Open Database"}, "values": {"bulk_modulus_GPa": 40.5, "shear_modulus_GPa": 18.5, "young_modulus_GPa": 48.1, "poisson_ratio": 0.3, "elastically_stable": true, "elastic_constants_GPa": {"C11": 70.7, "C12": 35.2, "C13": 21.4, "C22": 78.7, "C23": 27.4, "C33": 55.9, "C44": 19.1, "C55": 17.4, "C66": 17.3, "C15": -2.5, "C25": -2.8, "C35": 0.9, "C46": -4.3}, "density_g_per_cm3": 2.24, "hydrostatic_bulk_modulus_GPa": 39.6, "bulk_modulus_bounds_GPa": [39.6, 41.5], "shear_modulus_bounds_GPa": [18.1, 18.8], "universal_anisotropy_index": 0.25, "bulk_over_shear_modulus": 2.19, "young_moduli_along_x_y_z_GPa": [53.0, 55.2, 44.6], "linear_compressibilities_along_x_y_z_per_TPa": [8.02, 4.84, 12.4], "longitudinal_sound_speed_km_per_s": 5.4, "transverse_sound_speed_km_per_s": 2.87, "mean_sound_speed_km_per_s": 3.21, "debye_temperature_K": 422, "minimum_lattice_thermal_conductivity_W_per_m_K": 1.2}, "measured": ["Measured on Li2SO4 (fcc, Fm-3m): bulk modulus 19.7 GPa (single crystal, 920 K, calculated from measured elastic constants, Brillouin scattering).", "Measured on Li2SO4 (fcc, Fm-3m): bulk modulus 19.7 GPa (single crystal, 920 K, from elastic constants, Brillouin scattering).", "Measured: density 2.22 g/cm³ (given as specific gravity).", "Measured: density 2221 kg/m³ (monoclinic, 298 K).", "Measured: density 2221 kg/m³."], "ground_state": {"method": "r²SCAN", "program": "dft", "energy_above_hull_meV_per_atom": 0, "magnetic_order": "none"}, "notes_on_the_results": {"notes": ["The remaining notes are on the crystal's structure and ground state.", "Only estimates put some other structures of this formula higher, so one may still be lower. They rest partly on a stored DFT result in the DFT code's r²SCAN+rVV10, shifted by a fit to the scale of the DFT code's r²SCAN, and partly on a structure that a learned potential relaxed, and DFT didn't."]}, "run_times": {"this_property": ["r²SCAN relaxation in a fixed cell for the elastic constants, 9 runs (28 atoms, 54 k-points): from 8 s (2 steps) to 39 s (5 steps) on 16 vCPUs (AMD EPYC), summing to 3.5 min."]}}